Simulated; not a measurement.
{"formula": "NiPtHfO6", "space_group": "P4_2nm", "property": "a calculation that gave no result", "of": {"calculation": "a fit to the energies of spin orders", "settings": {"transition": "Néel"}}, "method": {"name": "a fit to the energies of spin orders, for the crystal as relaxed in r²SCAN+U (U = 2.4 eV on Ni)", "program": "The DFT code for the ground state"}, "notes": ["The remaining notes are on the crystal's structure and ground state.", "With spin–orbit coupling a gap in r²SCAN+U is usually too narrow, so it needn't be nearer the real one than the gap without.", "The magnetic orders were compared without spin–orbit coupling, which is strong on Pt, and can change which is lowest.", "r²SCAN+U can choose the wrong magnetic order, or give one to a crystal that really has none."], "caution": "The crystal's structure or ground state is in some doubt; see the notes after the results.", "structure": {"cell": {"a": 4.652, "c": 9.34}, "sites": [["Ni", "2a", 0, 0, 0], ["Pt", "2a", 0, 0, 0.3356], ["Hf", "2a", 0, 0, 0.6661], ["O", "4c", 0.1886, 0.1886, 0.1727], ["O", "4c", 0.1979, 0.1979, 0.4954], ["O", "4c", 0.2088, 0.2088, 0.8342]], "relaxed_in": "r²SCAN+U (U = 2.4 eV on Ni)", "starting_structure": "a calculated one from the Alexandria database"}, "ground_state": {"method": "r²SCAN+U", "program": "dft", "energy_above_hull_meV_per_atom": 128, "magnetic_order": "antiferromagnetic"}, "notes_on_the_results": {"notes": ["The calculation in r²SCAN+U (U = 2.4 eV on Ni) gave no ordering temperature. The couplings were to be fitted to the energies of collinear orders. 12 runs were made, in cells of up to 36 atoms, of which 8 are left out, for moments that changed their sizes or directions. The k-meshes have 75 to 100 points. That leaves too few to fix the couplings, so there are no values. Spins that turn over or change size with their order don't follow a Heisenberg model.", "The remaining notes are on the crystal's structure and ground state.", "The crystal has moments on Pt, which has no U, and in our tests on such compounds so narrow a gap in r²SCAN+U was typically a seventh of HSE06's."]}, "run_times": {"this_calculation": ["r²SCAN+U single point, 8 runs (36 atoms, 75 k-points, spin-polarised): 27 to 47 s each on 16 vCPUs (AMD EPYC), summing to 4.3 min.", "r²SCAN+U single point, 4 runs (18 atoms, 100 k-points, spin-polarised): 33 to 60 s each on 4 vCPUs (AMD EPYC), summing to 2.9 min.", "Together these used 81 vCPU-minutes."]}}